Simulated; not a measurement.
{"material": "amorphous Hf₀.₆Mg₀.₄O₁.₆ on monolayer MoTe₂", "family": "amorphous insulators on monolayer channels", "design": {"channel": "MoTe2", "host": "Hf", "guest": "Mg", "share": 0.4, "nitrogen": 0}, "what": "one periodic stack of amorphous Hf₀.₆Mg₀.₄O₁.₆ and monolayer MoTe₂, with two interfaces", "formula": "Hf34Mg23Mo12H8O95Te24", "method": "A stack is periodic, with one perfect trigonal prismatic sheet of 12 formula units between the two faces of a film of the insulator. The film was melted and quenched alone by the learned potential PET-MAD, with every mass set to 25 u, and four hydrogens on each face, which extra anions balance (two H₂O in an oxide). Restraints kept it within 21 Å, the anions apart, and each hydrogen on an anion near its face. That potential, with D3's dispersion, laid the sheet on the film and set the stack's height. Then r²SCAN+rVV10 relaxed its atoms for up to about eight steps at Γ, and r²SCAN at one other k-point lined up the sheet and the film's middle by the potentials at their atoms. The insulator's edges are medians over 6 cells of the glass alone, which PET-MAD quenched and r²SCAN relaxed. They are from PBE0 with 1/ε∞ of exact exchange, in one snapshot of PET-MAD's zero-point and 300 K vibrations. The sheet is cut from the 2H crystal, as r²SCAN+rVV10 relaxes that. Its edges are the free sheet's in HSE06, each moved as spin–orbit coupling moves r²SCAN's. The code is our DFT code, but for the crystal, the spin–orbit shifts and the glass's ε∞, which are VASP's.", "check_against_measurements": {"summary": "This method failed its check, against 20 barriers for holes by photoemission on MoS₂ and WS₂ of one or more layers. A change of insulator was 1.31 eV off (root mean square), where 0.5 was allowed and predicting no change gives 1.28. The values were 1.0 eV off, and the worst, one each of TiO₂ and ZnO, 2.5 eV. Three changes of channel on silica were 0.95 eV off, against 0.57. Six conduction edges by internal photoemission were from 0.4 eV too low to 1.4 eV too high. These figures are from before hydrogen was tethered to the anions in the melt. The channel's gap, which the barrier for electrons subtracts, is unchecked, as are the density, the permittivity and the bonds.", "properties": {}}, "caveats": ["The barriers rest on the dipoles of the film's faces, which the potential and the assumed amount of hydrogen set, and the standard errors leave that out. The potential feels no long-range field, and nothing keeps a film unpolarised. So a stack's barriers are for the film's middle, between faces whose own can differ by 2 eV. An insulator that is grown on a sheet may meet it quite differently, and its screening of the sheet's gap isn't included.", "A stack has a gap if r²SCAN gives it over 0.3 eV at its one k-point. The others are averaged in, and the mean is unsound if they are the majority.", "By our own rule, a cell is partly crystallised if its cations' strongest Bragg peak is over half a perfect crystal's. Glassy ones have 0.15 to 0.4 of it, and some lie between.", "The hybrid's gaps of these glasses can miss those of real films by about 2 eV either way. Silica's is 9.9 eV against a measured 8.9 (Afanas'ev and Stesmans, 2000).", "The quick quench leaves defects in some films, such as molecules of water, or silicon with under four anions."], "this_stack": {"electron_barrier_ev": 2.526, "hole_barrier_ev": 2.337, "r2scan_gap_at_one_k_point_ev": 1.521}, "mean_of_all_stacks": {"electron_barrier_ev": 2.439, "hole_barrier_ev": 2.426, "percent_with_a_gap": 100.0}, "partly_crystallised": false, "strongest_bragg_peak_of_the_cations": 0.182, "closest_pair_across_without_hydrogen": {"atoms": "Te–O", "angstrom": 2.98}, "hydrogens_on_no_anion": 0, "quench_ps": 14.7, "structure_from_learned_potential": {"lattice_angstrom": [[12.271, 0.0, 0.0], [-6.135, 10.627, 0.0], [0.0, 0.0, 23.204]], "sites_fractional": [["Mo", 0.1651, 0.6743, 0.0714], ["Te", 0.8287, 0.3397, 0.9929], ["Te", 0.8309, 0.3398, 0.1483], ["Mo", 0.3298, 0.0075, 0.0738], ["Te", 0.9986, 0.6743, 0.9944], ["Te", 0.9992, 0.6751, 0.1479], ["Mo", 0.1643, 0.1736, 0.0711], ["Te", 0.8301, 0.8393, 0.9945], ["Te", 0.8319, 0.8416, 0.1503], ["Mo", 0.3318, 0.508, 0.0713], ["Te", 0.9962, 0.1716, 0.9934], ["Te", 0.9979, 0.1747, 0.1474], ["Mo", 0.4969, 0.8405, 0.0742], ["Te", 0.1656, 0.508, 0.9932], ["Te", 0.1634, 0.5059, 0.147], ["Mo", 0.4982, 0.3406, 0.0731], ["Te", 0.164, 0.0064, 0.9942], ["Te", 0.1632, 0.0081, 0.1498], ["Mo", 0.6645, 0.6757, 0.0733], ["Te", 0.3325, 0.3407, 0.9942], ["Te", 0.3302, 0.3406, 0.1488], ["Mo", 0.8304, 0.0059, 0.072], ["Te", 0.4985, 0.6763, 0.9954], ["Te", 0.4957, 0.6723, 0.1505], ["Mo", 0.6641, 0.1735, 0.072], ["Te", 0.3329, 0.8439, 0.9965], ["Te", 0.3287, 0.8395, 0.1512], ["Mo", 0.8318, 0.507, 0.0717], ["Te", 0.4961, 0.1722, 0.9964], ["Te", 0.4985, 0.1738, 0.1505], ["Mo", 0.9972, 0.841, 0.0717], ["Te", 0.6655, 0.5098, 0.9967], ["Te", 0.6657, 0.5076, 0.1501], ["Mo", 0.9963, 0.3401, 0.0697], ["Te", 0.6626, 0.0042, 0.9959], ["Te", 0.6652, 0.0088, 0.1501], ["O", 0.7264, 0.8543, 0.7198], ["Mg", 0.1054, 0.2072, 0.6238], ["O", 0.8786, 0.6112, 0.7188], ["O", 0.9889, 0.1542, 0.2987], ["O", 0.1864, 0.9464, 0.4362], ["O", 0.769, 0.8584, 0.5786], ["O", 0.1856, 0.6013, 0.6156], ["O", 0.9873, 0.3475, 0.2563], ["O", 0.552, 0.7379, 0.5127], ["O", 0.3964, 0.4622, 0.683], ["Mg", 0.9671, 0.9485, 0.8144], ["O", 0.5499, 0.9788, 0.513], ["Hf", 0.6591, 0.7606, 0.8216], ["O", 0.6605, 0.1017, 0.8663], ["O", 0.5189, 0.6957, 0.306], ["O", 0.3325, 0.6791, 0.7336], ["Hf", 0.8342, 0.0419, 0.6905], ["O", 0.3007, 0.3646, 0.4809], ["Hf", 0.1535, 0.3962, 0.5057], ["Hf", 0.3668, 0.9305, 0.488], ["O", 0.4512, 0.9729, 0.4141], ["Hf", 0.9564, 0.9111, 0.5813], ["Hf", 0.7067, 0.3586, 0.3592], ["Hf", 0.456, 0.5671, 0.4731], ["Mg", 0.9253, 0.718, 0.3366], ["O", 0.68, 0.4182, 0.6549], ["O", 0.7178, 0.0786, 0.7391], ["O", 0.9132, 0.3889, 0.7091], ["O", 0.5272, 0.3997, 0.4689], ["O", 0.9279, 0.6314, 0.5226], ["Hf", 0.6865, 0.0756, 0.4321], ["Hf", 0.2007, 0.051, 0.3684], ["Mg", 0.4067, 0.3504, 0.5395], ["Mg", 0.3808, 0.3351, 0.4053], ["O", 0.6232, 0.2085, 0.4137], ["O", 0.8554, 0.3603, 0.3263], ["Hf", 0.03, 0.4091, 0.6374], ["Mg", 0.3408, 0.5289, 0.617], ["O", 0.1932, 0.7631, 0.4927], ["O", 0.0989, 0.5958, 0.7976], ["O", 0.814, 0.9264, 0.8487], ["Hf", 0.3123, 0.7621, 0.6552], ["O", 0.5967, 0.882, 0.8106], ["O", 0.1432, 0.4335, 0.3604], ["O", 0.3882, 0.1714, 0.3935], ["Hf", 0.7746, 0.0664, 0.8185], ["Hf", 0.7629, 0.4188, 0.7283], ["O", 0.4695, 0.715, 0.6344], ["O", 0.9271, 0.8795, 0.4941], ["O", 0.2325, 0.8274, 0.7093], ["O", 0.9954, 0.8463, 0.7576], ["Mg", 0.0886, 0.6289, 0.5509], ["Mg", 0.5056, 0.2273, 0.4607], ["O", 0.5742, 0.2491, 0.3032], ["O", 0.6226, 0.6254, 0.8779], ["O", 0.645, 0.8994, 0.4028], ["O", 0.2936, 0.5709, 0.4808], ["O", 0.6148, 0.3494, 0.871], ["Mg", 0.5773, 0.5485, 0.7196], ["O", 0.1478, 0.0712, 0.8127], ["O", 0.1027, 0.6605, 0.3669], ["Hf", 0.5198, 0.0804, 0.7286], ["Mg", 0.7106, 0.8356, 0.4694], ["Hf", 0.3366, 0.5852, 0.3344], ["O", 0.7462, 0.6842, 0.7781], ["O", 0.1266, 0.9311, 0.5592], ["O", 0.0567, 0.4985, 0.4872], ["O", 0.9334, 0.4905, 0.5991], ["Mg", 0.2962, 0.0566, 0.5824], ["Mg", 0.2736, 0.7974, 0.3265], ["O", 0.4572, 0.5209, 0.5612], ["O", 0.161, 0.3762, 0.8075], ["O", 0.4248, 0.5101, 0.384], ["O", 0.392, 0.2417, 0.6047], ["Hf", 0.7124, 0.5449, 0.8437], ["Hf", 0.1464, 0.2104, 0.7719], ["Hf", 0.5906, 0.885, 0.3212], ["O", 0.3609, 0.7607, 0.8648], ["O", 0.4928, 0.9157, 0.6827], ["O", 0.044, 0.9079, 0.309], ["O", 0.0229, 0.0416, 0.3902], ["O", 0.6386, 0.2439, 0.7665], ["O", 0.5045, 0.633, 0.7693], ["O", 0.2199, 0.6129, 0.2789], ["Hf", 0.8364, 0.1772, 0.3037], ["O", 0.3536, 0.8883, 0.5881], ["O", 0.362, 0.155, 0.8593], ["O", 0.8661, 0.1733, 0.3867], ["O", 0.053, 0.2404, 0.4602], ["Hf", 0.273, 0.7723, 0.79], ["O", 0.6536, 0.0835, 0.3387], ["Mg", 0.6159, 0.6254, 0.353], ["Mg", 0.7342, 0.2826, 0.8451], ["O", 0.5556, 0.1352, 0.6384], ["Hf", 0.8464, 0.7752, 0.7004], ["O", 0.1466, 0.4359, 0.7086], ["Hf", 0.8643, 0.3985, 0.5119], ["O", 0.7666, 0.2068, 0.5041], ["O", 0.2317, 0.2361, 0.357], ["O", 0.8045, 0.0229, 0.4835], ["Hf", 0.0387, 0.8046, 0.4766], ["Mg", 0.3598, 0.2725, 0.6864], ["O", 0.684, 0.5083, 0.3673], ["Hf", 0.7997, 0.5665, 0.5986], ["O", 0.9396, 0.5994, 0.2826], ["Hf", 0.5485, 0.9905, 0.599], ["O", 0.6162, 0.4448, 0.7697], ["O", 0.8407, 0.469, 0.8118], ["O", 0.1849, 0.3807, 0.5923], ["O", 0.8879, 0.6793, 0.8628], ["Hf", 0.0199, 0.4103, 0.7806], ["O", 0.4195, 0.9558, 0.7918], ["O", 0.2848, 0.976, 0.3205], ["Hf", 0.7379, 0.5622, 0.4584], ["O", 0.1777, 0.1838, 0.692], ["O", 0.76, 0.9804, 0.2835], ["O", 0.9201, 0.7503, 0.6245], ["O", 0.3407, 0.3349, 0.7757], ["O", 0.4497, 0.9111, 0.2968], ["Mg", 0.5764, 0.2854, 0.6011], ["O", 0.8067, 0.4408, 0.4381], ["Mg", 0.5364, 0.7937, 0.7208], ["Hf", 0.0744, 0.2377, 0.3731], ["O", 0.8866, 0.2652, 0.8256], ["Mg", 0.5067, 0.9397, 0.8596], ["Hf", 0.0452, 0.5135, 0.3144], ["O", 0.4074, 0.0988, 0.5172], ["O", 0.6479, 0.662, 0.4359], ["Mg", 0.4754, 0.2775, 0.7983], ["O", 0.3422, 0.7118, 0.3823], ["O", 0.7074, 0.6157, 0.5418], ["Hf", 0.6108, 0.6983, 0.5867], ["Hf", 0.3218, 0.496, 0.7523], ["O", 0.9418, 0.9621, 0.6657], ["Hf", 0.475, 0.0803, 0.3412], ["O", 0.9714, 0.3217, 0.5558], ["Hf", 0.8566, 0.1321, 0.5536], ["O", 0.9031, 0.7063, 0.4189], ["Hf", 0.9829, 0.6807, 0.7953], ["Mg", 0.9102, 0.9654, 0.3176], ["O", 0.1563, 0.8268, 0.8189], ["O", 0.9472, 0.0993, 0.7678], ["Mg", 0.1907, 0.6343, 0.4364], ["O", 0.7289, 0.0399, 0.6164], ["O", 0.9544, 0.2104, 0.6503], ["O", 0.7876, 0.7625, 0.316], ["O", 0.6854, 0.6382, 0.6553], ["O", 0.0085, 0.0985, 0.5589], ["Mg", 0.2004, 0.9657, 0.7591], ["O", 0.3876, 0.1362, 0.7315], ["Mg", 0.9809, 0.0537, 0.4694], ["O", 0.7086, 0.3974, 0.5454], ["H", 0.8796, 0.5576, 0.2523], ["H", 0.0499, 0.3288, 0.2424], ["H", 0.0891, 0.9065, 0.2752], ["H", 0.7663, 0.7578, 0.2757], ["H", 0.3678, 0.1649, 0.9006], ["H", 0.2707, 0.1177, 0.8482], ["H", 0.3146, 0.709, 0.897], ["H", 0.578, 0.3227, 0.9088]]}, "structure_after_r2scan": {"lattice_angstrom": [[12.271, 0.0, 0.0], [-6.135, 10.627, 0.0], [0.0, 0.0, 23.204]], "sites_fractional": [["Mo", 0.0967, 0.6533, 0.0744], ["Te", 0.7619, 0.3157, 0.9977], ["Te", 0.7647, 0.316, 0.1544], ["Mo", 0.26, 0.981, 0.0766], ["Te", 0.9262, 0.6489, 0.9983], ["Te", 0.9279, 0.6533, 0.1501], ["Mo", 0.0966, 0.1516, 0.0751], ["Te", 0.7598, 0.8158, 0.9957], ["Te", 0.7616, 0.8175, 0.1531], ["Mo", 0.262, 0.4819, 0.0747], ["Te", 0.9282, 0.1488, 0.9971], ["Te", 0.9257, 0.1487, 0.1507], ["Mo", 0.4246, 0.8157, 0.0767], ["Te", 0.0965, 0.4851, 0.9967], ["Te", 0.0956, 0.4864, 0.1498], ["Mo", 0.4258, 0.3167, 0.0777], ["Te", 0.0958, 0.9844, 0.9974], ["Te", 0.0932, 0.9837, 0.1527], ["Mo", 0.5971, 0.6515, 0.0755], ["Te", 0.263, 0.3165, 0.9974], ["Te", 0.259, 0.3171, 0.1547], ["Mo", 0.7594, 0.9801, 0.0743], ["Te", 0.4292, 0.6507, 0.9986], ["Te", 0.4274, 0.6484, 0.153], ["Mo", 0.5976, 0.1504, 0.0765], ["Te", 0.2611, 0.8181, 0.9979], ["Te", 0.2592, 0.8155, 0.1554], ["Mo", 0.7602, 0.4796, 0.0762], ["Te", 0.4287, 0.1502, 0.0017], ["Te", 0.4284, 0.1486, 0.1544], ["Mo", 0.9259, 0.8192, 0.074], ["Te", 0.5933, 0.4813, 0.0002], ["Te", 0.5956, 0.4841, 0.1543], ["Mo", 0.9281, 0.3173, 0.074], ["Te", 0.5907, 0.9804, 0.9987], ["Te", 0.595, 0.9817, 0.1534], ["O", 0.7473, 0.8544, 0.7234], ["Mg", 0.1261, 0.2158, 0.6222], ["O", 0.8974, 0.6132, 0.7169], ["O", 0.0009, 0.1568, 0.3021], ["O", 0.1942, 0.9553, 0.4418], ["O", 0.7912, 0.8774, 0.6069], ["O", 0.2008, 0.6032, 0.6151], ["O", 0.997, 0.3449, 0.2599], ["O", 0.582, 0.7586, 0.5166], ["O", 0.4168, 0.4723, 0.6828], ["Mg", 0.987, 0.9613, 0.8077], ["O", 0.5604, 0.0018, 0.5018], ["Hf", 0.6824, 0.7667, 0.8198], ["O", 0.6866, 0.1055, 0.862], ["O", 0.531, 0.7015, 0.3038], ["O", 0.3516, 0.6849, 0.7322], ["Hf", 0.842, 0.027, 0.6769], ["O", 0.3169, 0.3791, 0.4795], ["Hf", 0.1693, 0.4071, 0.5052], ["Hf", 0.3556, 0.9417, 0.4867], ["O", 0.4133, 0.9527, 0.4086], ["Hf", 0.9988, 0.9251, 0.5875], ["Hf", 0.7165, 0.3616, 0.3588], ["Hf", 0.4708, 0.584, 0.4746], ["Mg", 0.9284, 0.7193, 0.3317], ["O", 0.7044, 0.4158, 0.6512], ["O", 0.7354, 0.0734, 0.7294], ["O", 0.9327, 0.3931, 0.7073], ["O", 0.5431, 0.4078, 0.4687], ["O", 0.9381, 0.6301, 0.5186], ["Hf", 0.7043, 0.0847, 0.4328], ["Hf", 0.2119, 0.06, 0.3716], ["Mg", 0.4206, 0.361, 0.5387], ["Mg", 0.3928, 0.3443, 0.4056], ["O", 0.6275, 0.2061, 0.4129], ["O", 0.8647, 0.3612, 0.3273], ["Hf", 0.0468, 0.4151, 0.6377], ["Mg", 0.3609, 0.5339, 0.6165], ["O", 0.1942, 0.7659, 0.4911], ["O", 0.1195, 0.6023, 0.7958], ["O", 0.8351, 0.9324, 0.8452], ["Hf", 0.3346, 0.7662, 0.6524], ["O", 0.6135, 0.8831, 0.807], ["O", 0.1511, 0.4367, 0.3701], ["O", 0.3987, 0.1799, 0.3959], ["Hf", 0.7962, 0.0696, 0.8092], ["Hf", 0.7818, 0.4207, 0.7264], ["O", 0.4888, 0.7162, 0.6354], ["O", 0.948, 0.878, 0.5026], ["O", 0.2572, 0.8365, 0.7058], ["O", 0.0097, 0.8456, 0.7574], ["Mg", 0.1055, 0.6375, 0.5519], ["Mg", 0.5184, 0.235, 0.4612], ["O", 0.5843, 0.2533, 0.3022], ["O", 0.6477, 0.6309, 0.8766], ["O", 0.6532, 0.9051, 0.4026], ["O", 0.312, 0.5884, 0.4858], ["O", 0.6322, 0.3504, 0.8683], ["Mg", 0.5962, 0.5555, 0.7207], ["O", 0.1681, 0.078, 0.8074], ["O", 0.1239, 0.6702, 0.3675], ["Hf", 0.5346, 0.0818, 0.721], ["Mg", 0.7219, 0.8424, 0.463], ["Hf", 0.3502, 0.5871, 0.3324], ["O", 0.7609, 0.6804, 0.7757], ["O", 0.1698, 0.9625, 0.5746], ["O", 0.0723, 0.508, 0.4848], ["O", 0.9495, 0.4997, 0.598], ["Mg", 0.3411, 0.084, 0.5946], ["Mg", 0.2959, 0.8234, 0.3424], ["O", 0.4785, 0.534, 0.5591], ["O", 0.1817, 0.3835, 0.8069], ["O", 0.4377, 0.518, 0.3849], ["O", 0.4208, 0.2685, 0.606], ["Hf", 0.7302, 0.5463, 0.8406], ["Hf", 0.163, 0.2169, 0.7683], ["Hf", 0.5978, 0.8903, 0.3208], ["O", 0.3783, 0.7811, 0.8661], ["O", 0.5139, 0.9212, 0.6751], ["O", 0.0536, 0.9094, 0.3131], ["O", 0.0317, 0.0438, 0.394], ["O", 0.656, 0.2417, 0.7609], ["O", 0.5223, 0.6379, 0.7704], ["O", 0.222, 0.584, 0.2768], ["Hf", 0.8477, 0.1791, 0.304], ["O", 0.3697, 0.8759, 0.5793], ["O", 0.3796, 0.1502, 0.8532], ["O", 0.8795, 0.1783, 0.3876], ["O", 0.0613, 0.2411, 0.466], ["Hf", 0.2932, 0.7801, 0.7878], ["O", 0.6631, 0.0864, 0.3406], ["Mg", 0.6261, 0.6285, 0.3524], ["Mg", 0.7517, 0.2824, 0.8408], ["O", 0.544, 0.1271, 0.6278], ["Hf", 0.8654, 0.7774, 0.699], ["O", 0.1641, 0.4372, 0.7073], ["Hf", 0.8841, 0.4122, 0.5098], ["O", 0.792, 0.221, 0.5001], ["O", 0.2397, 0.242, 0.3598], ["O", 0.8195, 0.0233, 0.4846], ["Hf", 0.0366, 0.7922, 0.4697], ["Mg", 0.3826, 0.2886, 0.6866], ["O", 0.6886, 0.5077, 0.3661], ["Hf", 0.816, 0.5719, 0.5986], ["O", 0.9533, 0.5985, 0.2853], ["Hf", 0.5612, 0.9936, 0.5877], ["O", 0.6328, 0.443, 0.7661], ["O", 0.859, 0.4683, 0.8091], ["O", 0.2056, 0.3867, 0.5896], ["O", 0.9057, 0.6756, 0.8614], ["Hf", 0.0403, 0.4161, 0.7794], ["O", 0.4441, 0.9626, 0.7858], ["O", 0.2941, 0.9931, 0.3188], ["Hf", 0.7372, 0.5558, 0.4602], ["O", 0.2011, 0.1966, 0.6893], ["O", 0.7686, 0.9836, 0.2836], ["O", 0.9421, 0.7531, 0.623], ["O", 0.3613, 0.3402, 0.7739], ["O", 0.4577, 0.9188, 0.2973], ["Mg", 0.594, 0.294, 0.5968], ["O", 0.8162, 0.4445, 0.4362], ["Mg", 0.5554, 0.8034, 0.7226], ["Hf", 0.0813, 0.2411, 0.3779], ["O", 0.9061, 0.268, 0.8205], ["Mg", 0.5308, 0.95, 0.8551], ["Hf", 0.0585, 0.5134, 0.3185], ["O", 0.418, 0.1145, 0.5185], ["O", 0.658, 0.6673, 0.4356], ["Mg", 0.4918, 0.2777, 0.7948], ["O", 0.3589, 0.7132, 0.3809], ["O", 0.7291, 0.6329, 0.5416], ["Hf", 0.6359, 0.711, 0.5893], ["Hf", 0.3419, 0.5022, 0.7527], ["O", 0.9776, 0.9697, 0.6713], ["Hf", 0.4846, 0.0882, 0.3412], ["O", 0.9932, 0.3386, 0.5552], ["Hf", 0.8839, 0.1495, 0.5502], ["O", 0.9039, 0.7068, 0.4139], ["Hf", 0.0023, 0.6843, 0.7936], ["Mg", 0.9221, 0.97, 0.3194], ["O", 0.1765, 0.8341, 0.8151], ["O", 0.9671, 0.1048, 0.7628], ["Mg", 0.2091, 0.6413, 0.4364], ["O", 0.7431, 0.0595, 0.6069], ["O", 0.9682, 0.2101, 0.6447], ["O", 0.7948, 0.7682, 0.3152], ["O", 0.7038, 0.634, 0.6545], ["O", 0.0247, 0.1002, 0.5597], ["Mg", 0.2171, 0.9706, 0.7545], ["O", 0.4035, 0.1388, 0.7251], ["Mg", 0.9979, 0.0515, 0.4743], ["O", 0.7233, 0.4116, 0.5402], ["H", 0.8927, 0.5513, 0.2558], ["H", 0.0629, 0.3279, 0.2488], ["H", 0.1092, 0.9131, 0.2826], ["H", 0.7658, 0.7715, 0.2767], ["H", 0.3909, 0.1463, 0.8942], ["H", 0.2876, 0.1173, 0.844], ["H", 0.3286, 0.7419, 0.8999], ["H", 0.5965, 0.3281, 0.9064]]}, "definitions": "The barrier for holes is the channel's valence edge less the insulator's, and that for electrons is the insulator's conduction edge less the channel's. By our own rule, the glass's valence edge passes over one filled level for every 20 anions, which in oxides usually puts it 0.2 to 0.7 eV under the highest, and with nitrogen can put it further. Its conduction edge passes over up to as many empty levels that are spread over fewer than ten atoms.", "run_times": ["r²SCAN and HSE06 on the channel in our DFT code, 2 runs (3 to 12 atoms): 17 to 235 s each on 16 vCPUs (AMD EPYC, Intel Xeon).", "melt, quench and vibrations of the glass with PET-MAD, 6 runs (104 atoms): 1,534 to 2,556 s each on 4 vCPUs (AMD EPYC).", "r²SCAN relaxation of the glass in our DFT code, 6 runs (104 atoms): 89 to 651 s each on 16 vCPUs (AMD EPYC, Intel Xeon).", "levels of the glass in our DFT code, once with HSE06 and twice with dielectric-dependent PBE0, 6 runs (104 atoms): 507 to 1,567 s each on 16 vCPUs (AMD EPYC, Intel Xeon).", "melt and quench of the film with PET-MAD, 16 runs (160 atoms): 1,097 to 3,594 s each on 4 vCPUs (AMD EPYC, Intel Xeon).", "relaxation of the sheet on the film with PET-MAD and D3, 16 runs (196 atoms): 483 to 743 s each on 4 vCPUs (AMD EPYC).", "r²SCAN+rVV10 relaxation of the stack in our DFT code, 16 runs (196 atoms): 129 to 332 s each on 16 vCPUs (AMD EPYC, Intel Xeon)."]}